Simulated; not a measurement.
{"formula": "LiGa4I5", "space_group": "I4", "property": "relaxed structure and formation energy", "method": {"name": "r²SCAN+rVV10", "program": "our DFT code"}, "notes": ["A learned potential took the relaxation's first steps, and DFT finished it. No distortion of lower symmetry was looked for, except any that an order of spins or orbitals brings, so the crystal may be unstable against one.", "The values with spin–orbit coupling rest on a further run, with no atom moved. All the others leave it out. In our tests on six compounds, our DFT code and VASP differed by 0.01 eV per atom on average in the coupling's effect on the formation energy.", "The hull is built from a list of measured and predicted phases of these elements, in the same method. Most of those were relaxed by a learned potential and then loosely by DFT, which in a few left the potential's cell as it was.", "A label such as I1 counts that element's sites, in the structure's order.", "The formation energy is relative to bcc Li, α-Ga and solid I₂.", "Our list of phases has no other structure of this formula, so none was compared.", "The gap of a halide in r²SCAN+rVV10 is typically 25 to 35% too narrow, by our tests."], "structure": {"cell": {"a": 10.118, "c": 6.456}, "sites": [["Li", "2a", 0, 0, 0], ["Ga", "8c", 0.1001, 0.3, 0.5341], ["I", "2a", 0, 0, 0.5398], ["I", "8c", 0.099, 0.2795, 0.0349]], "relaxed_in": "r²SCAN+rVV10", "before_relaxation": {"source": "a calculated one from the Alexandria database", "space_group": "I4", "cell": {"a": 10.288, "c": 6.597}, "sites": [["Li", "2a", 0, 0, 0], ["Ga", "8c", 0.1007, 0.2993, 0.5462], ["I", "2a", 0, 0, 0.56], ["I", "8c", 0.0972, 0.2794, 0.0469]]}}, "values": {"formation_energy_eV_per_atom": -0.48, "energy_above_hull_meV_per_atom": 109, "cohesive_energy_eV_per_atom": 2.58, "band_gap_eV": 1.9, "gap_is_direct": true, "least_direct_gap_eV": 1.9, "density_g_per_cm3": 4.62, "volume_Å3_per_atom": 33.05, "magnetic_order": "none", "formation_energy_with_spin_orbit_eV_per_atom": -0.468, "band_gap_with_spin_orbit_eV": 1.85, "least_direct_gap_with_spin_orbit_eV": 1.86, "dimensions_of_bonding": 3, "is_polar": true, "nearest_neighbours_Å": {"Li–I": 2.97, "Ga–I": 3.15}, "neighbours": {"Li": "6 I (1 at 2.97, 4 at 3.01 and 1 at 3.48 Å) [LiI₆ octahedron, uneven bonds, angles 86 to 94°]", "Ga": "6 I at 3.15 to 3.40 Å [GaI₆ octahedron, angles 83 to 94°]", "I1": "2 Li at 2.97 and 3.48 Å and 4 Ga at 3.20 Å", "I2": "1 Li at 3.01 Å and 5 Ga at 3.15 to 3.40 Å"}, "lowest_mixture_of_other_formulas": [{"formula": "LiGaI3", "space_group": "P2_1/m", "share_of_atoms": 0.5, "formation_energy_eV_per_atom": -0.88, "structure_is_from": "the Materials Project"}, {"formula": "GaI2", "space_group": "C2/m", "share_of_atoms": 0.3, "formation_energy_eV_per_atom": -0.499, "structure_is_by_analogy": true}, {"formula": "Ga", "share_of_atoms": 0.2}], "energy_above_that_mixture_meV_per_atom": 109}, "notes_on_the_results": {"notes": ["Through its 6 I, Li shares edges with 12 Ga, and corners with 2 Li (Li–I–Li 180°) and 4 Ga. Through its 6 I, Ga shares edges with 3 Li and 9 Ga, and corners with 1 Li and 5 Ga (Ga–I–Ga 173 to 179°).", "The GaI₂ in the mixture lies 15 meV per atom below a measured form, which is in space group R3c (COD 1537330).", "No moments survive from a start with parallel spins.", "The band gap is direct, at the zone-boundary point k = (0.5, 0, 0.5). Here k is in the reciprocal axes of the conventional cell."], "on_the_method": {"known_error": "On compounds with a large volume per atom in our tests, it missed measured formation enthalpies by 0.06 eV per atom and volumes by 1.7% on average. Its competing phases and elements may have used any of our builds. Put on one zero, their energies agreed within 0.13 meV per atom in nine of ten, but about one magnetic run in fifty ended in another state."}}, "run_times": {"relaxation_and_ground_state": ["The learned potential PET-MAD, first guess at the structure, which DFT may not use (10 atoms): 12 s on 4 vCPUs (Intel Xeon).", "Our DFT code, r²SCAN+rVV10 single point, 2 runs (10 atoms): 9 s (3×3×3 k-mesh) and 20 s (32 k-points, spin-polarised) on 4 vCPUs (Intel Xeon).", "Our DFT code, r²SCAN+rVV10 relaxation (10 atoms, 32 k-points, 6 steps): 30 s on 4 vCPUs (Intel Xeon).", "Our DFT code, r²SCAN+rVV10 relaxation (10 atoms, 108 k-points, 3 steps): 17 s on 16 vCPUs (Intel Xeon).", "Our DFT code, r²SCAN+rVV10 single point with band energies, 3 runs (10 atoms, 32 k-points): from 21 s (bands at 30 k-points) to 27 s (bands at 38 k-points) on 4 vCPUs (Intel Xeon), summing to 72 s.", "Our DFT code, r²SCAN+rVV10+SOC single point with band energies (10 atoms, 3×3×3 k-mesh, bands at 11 k-points): 14 s on 16 vCPUs (Intel Xeon).", "Together these used 18 vCPU-minutes."]}}